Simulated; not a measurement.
{"formula": "LaZnGeO", "space_group": "P4/nmm", "property": "Bader charges", "method": {"name": "r²SCAN, with Bader's analysis of the density", "program": "our DFT code", "known_error": "In our tests on over 100 crystals, our DFT code's and VASP's mean charges of an element differed by 0.01 e in the median, and by about 0.3 e at most, in perchlorates, where our DFT code's match a calculation with all the electrons."}, "notes": ["A Bader charge is not an oxidation state: in a salt it's usually smaller, and in an alloy it also counts how the atoms share the space.", "Our own script averages the atoms' charges, and gives any maximum of the density on a bond between two like atoms of a non-metal or metalloid to those atoms.", "Electrons between the atoms, as in an electride, count as an atom's unless the density has a maximum there."], "values": {"mean_charges_e": {"La": 1.98, "Zn": 0.16, "Ge": -0.79, "O": -1.35}, "mean_basin_volumes_Å3": {"La": 20.2, "Zn": 16.2, "Ge": 26.8, "O": 13.5}}, "structure": {"origin_choice": 2, "cell": {"a": 4.116, "c": 9.043}, "sites": [["La", "2c", 0.25, 0.25, 0.3671], ["Zn", "2a", 0.75, 0.25, 0], ["Ge", "2c", 0.25, 0.25, 0.8351], ["O", "2b", 0.75, 0.25, 0.5]], "relaxed_in": "r²SCAN", "starting_structure": "a calculated one from the Alexandria database"}, "ground_state": {"method": "r²SCAN", "program": "our DFT code", "energy_above_hull_meV_per_atom": 35, "magnetic_order": "none"}, "run_times": {"this_property": ["Our DFT code, r²SCAN single point with Bader charges (8 atoms, 576 k-points): 22 s on 4 vCPUs (AMD EPYC)."]}}